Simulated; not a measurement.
{"formula": "NbWPd", "space_group": "P4/nmm", "property": "plasma frequency and Fermi velocity", "method": {"name": "r²SCAN", "program": "The DFT code and BoltzTraP2 26.3.1", "known_error": "In our tests on 28 metals, its plasma frequencies missed the measured ones by 13% in the median and were mostly too high, most of all in the magnets Fe and FeSn, at 1.7 and 2.6 times the measured."}, "notes": ["BoltzTraP2 interpolated the bands from 192 irreducible k-points. The sums over the Fermi surface are at 300 K, without spin–orbit coupling. The plasma frequency is Drude's, unscreened. All electrons are taken to have one mean free path λ, which isn't calculated. Correlations that make electrons heavier are left out."], "values": {"plasma_frequency_eV": 4.57, "rms_fermi_velocity_1e5_m_per_s": 5.16, "resistivity_times_mean_free_path_1e-16_ohm_m2": 12.7, "lowest_plasma_frequency_eV": 4.08, "highest_plasma_frequency_eV": 4.8, "resistivity_times_mean_free_path_along_best_axis_1e-16_ohm_m2": 11.2, "resistivity_times_mean_free_path_along_worst_axis_1e-16_ohm_m2": 17.2}, "structure": {"origin_choice": 2, "cell": {"a": 3.238, "c": 9.298}, "sites": [["Nb", "2c", 0.25, 0.25, 0.2385], ["W", "2c", 0.25, 0.25, 0.5816], ["Pd", "2c", 0.25, 0.25, 0.9127]], "relaxed_in": "r²SCAN", "starting_structure": "a calculated one from the Alexandria database"}, "ground_state": {"method": "r²SCAN", "program": "dft", "energy_above_hull_meV_per_atom": 61, "magnetic_order": "none"}, "notes_on_the_results": {"notes": ["The plasma frequency is 4.80 eV in the ab plane and 4.08 along c, with a root mean square of 4.57. On their own k-mesh, these sums have 0.49 states per eV and atom at the Fermi level.", "The resistivity times λ is 11.2 × 10⁻¹⁶ Ω m² in the ab plane and 17.2 along c, with a harmonic mean of 12.7."]}, "run_times": {"this_property": ["r²SCAN single point with band energies, 3 runs (6 atoms, 432 k-points): from 11 s (bands at 84 k-points) to 23 s (bands at 320 k-points) on 4 vCPUs (Intel Xeon), summing to 49 s.", "BoltzTraP2, band interpolation and Boltzmann transport, 2 runs (6 atoms, 6 bands): 5 s (84 irreducible k-points) and 6 s (192 irreducible k-points) on 4 vCPUs (AMD EPYC).", "Together these used 4.0 vCPU-minutes."]}}